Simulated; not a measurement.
{"formula": "SrPdSn2Si", "space_group": "I4mm", "property": "plasma frequency and Fermi velocity", "method": {"name": "r²SCAN", "program": "The DFT code and BoltzTraP2 26.3.1", "known_error": "In our tests on 28 metals, its plasma frequencies missed the measured ones by 13% in the median and were mostly too high, most of all in the magnets Fe and FeSn, at 1.7 and 2.6 times the measured."}, "notes": ["BoltzTraP2 interpolated the bands from 2767 irreducible k-points. The sums over the Fermi surface are at 300 K, without spin–orbit coupling. The plasma frequency is Drude's, unscreened. All electrons are taken to have one mean free path λ, which isn't calculated. Correlations that make electrons heavier are left out."], "values": {"plasma_frequency_eV": 4.37, "rms_fermi_velocity_1e5_m_per_s": 7.47, "resistivity_times_mean_free_path_1e-16_ohm_m2": 20.5, "lowest_plasma_frequency_eV": 3.98, "highest_plasma_frequency_eV": 4.55, "resistivity_times_mean_free_path_along_best_axis_1e-16_ohm_m2": 19.8, "resistivity_times_mean_free_path_along_worst_axis_1e-16_ohm_m2": 22.1}, "structure": {"cell": {"a": 4.648, "c": 10.865}, "sites": [["Sr", "2a", 0, 0, 0], ["Pd", "2a", 0, 0, 0.3723], ["Sn", "4b", 0, 0.5, 0.2441], ["Si", "2a", 0, 0, 0.5887]], "relaxed_in": "r²SCAN", "starting_structure": "a calculated one from the Open Quantum Materials Database"}, "ground_state": {"method": "r²SCAN", "program": "dft", "energy_above_hull_meV_per_atom": 32, "magnetic_order": "none"}, "notes_on_the_results": {"notes": ["The plasma frequency is 4.55 eV in the ab plane and 3.98 along c, with a root mean square of 4.37. On their own k-mesh, these sums have 0.31 states per eV and atom at the Fermi level.", "The resistivity times λ is 19.8 × 10⁻¹⁶ Ω m² in the ab plane and 22.1 along c, with a harmonic mean of 20.5."]}, "run_times": {"this_property": ["r²SCAN single point with band energies, 6 runs (5 atoms, 400 k-points): from 15 s (bands at 66 k-points) to 40 s (bands at 320 k-points) on 4 vCPUs (AMD EPYC), summing to 3.2 min.", "r²SCAN single point with band energies, 3 runs (5 atoms, 400 k-points): from 10 s (bands at 399 k-points) to 38 s (bands at 2,767 k-points) on 16 vCPUs (AMD EPYC), summing to 66 s.", "BoltzTraP2, band interpolation and Boltzmann transport, 5 runs (5 atoms, 3 bands): from 8 s (66 irreducible k-points) to 75 s (2,767 irreducible k-points) on 4 vCPUs (AMD EPYC), summing to 1.9 min.", "Together these used 38 vCPU-minutes."]}}